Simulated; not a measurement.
{"formula": "Ti2Te2S", "space_group": "P2_1/m", "property": "magnetic ordering temperature, exchange couplings and magnons", "method": {"name": "r²SCAN linear response, with a classical Monte Carlo", "program": "The DFT code and UppASD 6.0.2"}, "notes": ["The spins are turned slightly, with all the electrons free to relax, and the energy is mapped on E = −Σ J e·e over pairs of unit vectors, so a positive J favours parallel spins.", "The Curie–Weiss temperature is much rougher than an ordering temperature, and can have the wrong sign where couplings compete.", "A coupling's neighbours are the number of such pairs that an atom of its first site has, on average.", "An element's sites are numbered as they come in the structure.", "The values leave out spin–orbit coupling.", "The remaining notes are on the crystal's structure and ground state.", "Without a U, r²SCAN can turn an insulating sulfide or selenide with moments into a metal, as r²SCAN did GaV₄S₈ in our tests, though most such metals had no gap in HSE06 either.", "r²SCAN can give a metal moments that are too large, or that the real one lacks, and can choose the wrong order."], "caution": "Some of these results are doubtful; see the notes after them.", "structure": {"cell": {"a": 6.743, "b": 3.758, "c": 9.799, "beta": 109.01}, "sites": [["Ti", "2e", 0.1403, 0.25, 0.1674], ["Ti", "2e", 0.3177, 0.25, 0.5079], ["Te", "2e", 0.7314, 0.25, 0.9875], ["Te", "2e", 0.9892, 0.25, 0.6588], ["S", "2e", 0.5055, 0.25, 0.3391]], "relaxed_in": "r²SCAN", "starting_structure": "a calculated one from the Open Quantum Materials Database"}, "values": {"curie_temperature_K": 118, "mean_field_temperature_K": 215, "curie_weiss_temperature_K": 54, "model_keeps_the_order": true, "magnon_bandwidth_meV": 323, "spin_wave_stiffness_meV_Å2": 1320, "exchange_stiffness_pJ_per_m": 1.1, "mean_spins_with_what_they_induce_μB": {"Ti1": 0.47, "Ti2": 0.71}, "chief_couplings": [{"pair": "Ti2–Ti2", "distance_Å": 3.14, "neighbours": 2, "spins": "parallel", "J_meV": 20.0}, {"pair": "Ti2–Ti2", "distance_Å": 3.76, "neighbours": 2, "spins": "parallel", "J_meV": -1.8}, {"pair": "Ti2–Ti2", "distance_Å": 4.63, "neighbours": 2, "spins": "parallel", "J_meV": 3.6}, {"pair": "Ti2–Ti2", "distance_Å": 7.52, "neighbours": 2, "spins": "parallel", "J_meV": -2.4}, {"pair": "Ti1–Ti2", "distance_Å": 3.16, "neighbours": 1, "spins": "opposed", "J_meV": -10.2}, {"pair": "Ti1–Ti2", "distance_Å": 4.41, "neighbours": 2, "spins": "opposed", "J_meV": -6.2}, {"pair": "Ti1–Ti2", "distance_Å": 4.91, "neighbours": 2, "spins": "opposed", "J_meV": 2.1}, {"pair": "Ti1–Ti1", "distance_Å": 3.72, "neighbours": 2, "spins": "parallel", "J_meV": 9.5}, {"pair": "Ti1–Ti1", "distance_Å": 3.76, "neighbours": 2, "spins": "parallel", "J_meV": 5.7}]}, "ground_state": {"method": "r²SCAN", "program": "dft", "energy_above_hull_meV_per_atom": 47, "magnetic_order": "ferrimagnetic", "kind_of_order_is_decided_in_this_method": false}, "notes_on_the_results": {"notes": ["In this calculation it is a metal.", "All of one atom's couplings add up to: Ti1 +51.4, Ti2 +59.0 meV. In such a sum each counts as positive where it favours this order. The model fades them out between 12 and 24 Å, and each sum is of the faded ones, though the chief couplings are given whole. In the model, parallel spins lie 22 meV per spin above this order, with the structure held.", "In the model this order is stable against every small turn, so no spiral, canting or other order lies lower.", "Moments this small change their size as they turn, which the model leaves out, so the temperatures may be wrong by a factor of two or more. Couplings that oppose this order cancel 32% of those that favour it. The Monte Carlo's figure is sensitive to errors in that share. In a ferrimagnet the Curie–Weiss temperature describes only the susceptibility far above the transition, and says little about the transition itself.", "The magnons are from linear spin-wave theory without anisotropy. Their stiffness is the geometric mean of three principal values that run from 710 to 2700 meV Å². The higher magnons would be broadened by the electrons' spin flips. The model holds these small moments at a fixed size, so its magnons may be far off.", "The response is on a k-mesh of 384 points, with a smearing of 0.1 eV.", "A metal's distant couplings converge slowly. In our test on 142 metals of up to 16 atoms, by the force theorem, a k-mesh 1.5 times as fine, with the couplings faded out by 36 Å, changed the mean-field temperature by a median 1%. It changed those stiffnesses and magnon speeds that we would give as values by a median 3%, and one in ten by over 14%, and it reversed the order's stability against small turns in 9 of the metals.", "The remaining notes are on the crystal's structure and ground state.", "The magnetic order is undecided, since the lowest states are too close to rank with confidence.", "Against the structure on which the magnetic orders were first compared, the lowest one's relaxation strains the crystal by up to 1.8% and shifts atoms by up to 0.09 Å."]}, "run_times": {"this_property": ["r²SCAN single point (10 atoms, 60 k-points, spin-polarised, light settings): 15 s on 4 vCPUs (Intel Xeon).", "r²SCAN single point with exchange couplings (10 atoms, 384 k-points, spin-polarised): 10 min on 16 vCPUs (Intel Xeon).", "UppASD, classical Heisenberg Monte Carlo temperature scan with the model's ground state and spin waves (4 spins and 1,986 couplings per cell, supercells of some thousands of spins): 7.1 min on 2 vCPUs (Intel Xeon).", "Together these used 3.0 vCPU-hours."]}}